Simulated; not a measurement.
{"formula": "SrHfSi3O9", "space_group": "P-6c2", "property": "refractive index and optical absorption", "method": {"name": "r²SCAN by independent particles, moved to HSE06's gap, without excitons, local fields, phonons or spin–orbit coupling", "program": "dft", "known_error": "In our tests on 54 crystals with direct gaps over 1.2 eV, it missed the refractive index measured below the gap by 3% on average, while Abbe numbers were about a quarter too high, and absorption near the edge was often only half the measured."}, "notes": ["The onsets share the error of HSE06's gap. In our tests on 19 crystals other than halides to which it gave over 6 eV, HSE06 missed the measured gap, mostly an edge of absorption, by 0.65 eV on average, and was usually too narrow.", "The remaining notes are on the crystal's structure and ground state.", "The gap in r²SCAN is typically 20 to 30% too narrow, by our tests."], "values": {"refractive_index_at_long_wavelengths": 1.65, "electronic_permittivity": 2.71, "refractive_index_at_589_nm": 1.66, "birefringence_at_long_wavelengths": 0.001, "birefringence_at_589_nm": 0.001, "abbe_number": 66, "onset_of_direct_absorption_at_1_per_μm_eV": 7.19, "onset_above_band_gap_eV": 0.64, "onset_of_direct_absorption_at_10_per_μm_eV": 7.81, "direct_absorption_at_589_nm_per_μm": 0, "efficiency_of_an_ideal_solar_cell_0.5_μm_thick_by_direct_absorption_percent": 0.0}, "structure": {"cell": {"a": 6.622, "c": 10.036}, "sites": [["Sr", "2a", 0, 0, 0], ["Hf", "2c", "1/3", "2/3", 0], ["Si", "6k", 0.4333, 0.052, 0.25], ["O", "6k", 0.419, 0.2912, 0.25], ["O", "12l", 0.0877, 0.394, 0.1157]], "relaxed_in": "r²SCAN", "starting_structure": "a guess, made by putting other elements into another crystal's structure, and relaxing or resizing it with learned potentials"}, "ground_state": {"method": "r²SCAN", "program": "dft", "energy_above_hull_meV_per_atom": 2, "magnetic_order": "none"}, "notes_on_the_results": {"notes": ["Every transition is moved up by 1.15 eV, which makes the least direct gap 6.73 eV, as in HSE06. The band gap in HSE06 is 6.55 eV, and without phonons nothing is absorbed between the two.", "The transition across r²SCAN's least direct gap, at Γ, is forbidden or nearly so: its Kane energy 2|p|²/m is under 0.01 eV. The first transition at that point whose mean Kane energy is 1 eV or more lies 0.94 eV higher.", "Direct absorption that is under 1 per μm, but can still matter in a thick piece, begins at the least direct gap of 6.73 eV.", "Some polarisation reaches 1 per μm at 7.16 eV, and at 7.63 eV all of them do, a spread of 0.48 eV. By axis, it is first reached at 7.63 eV across c and 7.16 eV along c.", "Up to 14 eV, the mean ε₂, smoothed, has peaks of 2.4 at 8.5 eV and 3.2 at 13.5 eV."]}, "run_times": {"this_property": ["HSE06 single point with band energies (28 atoms, 18 k-points, bands at 2 k-points): 35 s on 16 vCPUs (AMD EPYC).", "r²SCAN single point with independent-particle optics, 2 runs (28 atoms, 75 k-points): 28 s (1 k-point for the optics, 77 empty bands) and 9.8 min (108 empty bands) on 4 vCPUs (AMD EPYC).", "Together these used 50 vCPU-minutes."]}}